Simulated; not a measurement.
{"formula": "LaPd2Zn", "space_group": "Pnma", "property": "relaxed structure and formation energy", "method": {"name": "r²SCAN", "program": "dft", "known_error": "On alloys and other crystals with few anions or none in our tests, it missed measured formation enthalpies by 0.05 eV per atom and volumes by 1.5% on average. Its competing phases and elements may have used any of our builds. Put on one zero, their energies agreed within 0.13 meV per atom in nine of ten, but about one magnetic run in fifty ended in another state."}, "notes": ["A learned potential took the relaxation's first steps, and DFT finished it. No distortion of lower symmetry was looked for, except any that an order of spins or orbitals brings, so the crystal may be unstable against one.", "The hull is built from a list of measured and predicted phases of these elements, in the same method. Most of those were relaxed by a learned potential and then loosely by DFT, which in a few left the potential's cell as it was.", "In our tests the cohesive energies of 22 transition metals missed by 0.4 eV per atom on average, and a compound carries its elements' errors in proportion.", "The states at the Fermi level are averaged over about 0.1 eV.", "The formation energy is relative to double hcp La, fcc Pd (ferromagnetic in r²SCAN, unlike the real metal; the moments lower that metal by about 10 meV per Pd atom) and hcp Zn."], "caution": "Some of these results are doubtful; see the notes after them.", "values": {"formation_energy_eV_per_atom": -0.768, "energy_above_hull_meV_per_atom": 15, "cohesive_energy_eV_per_atom": 4.17, "band_gap_eV": 0.0, "states_at_fermi_level_per_eV_per_atom": 0.52, "unenhanced_sommerfeld_coefficient_mJ_per_K2_per_mol_of_atoms": 1.22, "density_g_per_cm3": 8.88, "volume_Å3_per_atom": 19.49, "magnetic_order": "none", "dimensions_of_bonding": 3, "is_polar": false, "nearest_neighbours_Å": {"Pd–Zn": 2.58, "La–Pd": 3.08}, "neighbours": {"La": "8 Pd at 3.08 to 3.30 Å, 3 Zn (1 at 3.09, 1 at 3.14 and 1 at 3.16 Å) and 4 La (2 at 3.95 and 2 at 3.97 Å) [2 more Pd at 3.71 Å]", "Pd": "3 Zn (1 at 2.58, 1 at 2.60 and 1 at 2.66 Å), 4 Pd (1 at 2.82, 1 at 2.95 and 2 at 3.20 Å) and 4 La at 3.08 to 3.30 Å", "Zn": "6 Pd (2 at 2.58, 2 at 2.60 and 2 at 2.66 Å) and 3 La (1 at 3.09, 1 at 3.14 and 1 at 3.16 Å)"}, "shortest_distances_of_other_pairs_Å": {"Zn–Zn": 3.93}, "lowest_mixture_of_other_formulas": [{"formula": "La6Pd13Zn4", "space_group": "Im-3m", "share_of_atoms": 0.697, "formation_energy_eV_per_atom": -0.825, "structure_is_from": "the Materials Project"}, {"formula": "La3Pd4Zn4", "space_group": "Immm", "share_of_atoms": 0.167, "formation_energy_eV_per_atom": -0.721, "structure_is_from": "the Materials Project"}, {"formula": "LaPd2Zn3", "space_group": "P6/mmm", "share_of_atoms": 0.136, "formation_energy_eV_per_atom": -0.64, "structure_is_by_analogy": true}], "energy_above_that_mixture_meV_per_atom": 15}, "structure": {"cell": {"a": 7.51, "b": 7.118, "c": 5.834}, "sites": [["La", "4c", 0.031, 0.25, 0.1446], ["Pd", "8d", 0.1772, 0.0521, 0.5874], ["Zn", "4c", 0.3812, 0.25, 0.8495]], "relaxed_in": "r²SCAN", "before_relaxation": {"source": "a calculated one from the Alexandria database", "space_group": "Pnma", "cell": {"a": 7.548, "b": 7.174, "c": 5.879}, "sites": [["La", "4c", 0.0323, 0.25, 0.1465], ["Pd", "8d", 0.1795, 0.0514, 0.5852], ["Zn", "4c", 0.3832, 0.25, 0.8476]]}}, "notes_on_the_results": {"notes": ["Another structure of this formula, one from Alexandria in space group R-3m, lies 6 meV per atom below the crystal. That structure has a formation energy of −0.774 eV per atom and 20.5 Å³ per atom, and is listed with 4 atoms in its primitive cell. On its own mesh of k-points, that structure's gap is zero in r²SCAN.", "No lower state came from starting with parallel or opposed spins."]}, "run_times": {"relaxation_and_ground_state": ["The learned potential PET-MAD, first guess at the structure, which DFT may not use (16 atoms): 12 s on 4 vCPUs (AMD EPYC).", "r²SCAN single point, 3 runs (16 atoms): from 14 s (120 k-points, light settings) to 41 s (36 k-points, spin-polarised) on 4 vCPUs, summing to 76 s.", "r²SCAN single point, 9 runs: from 15 s (16 atoms, 120 k-points, spin-polarised, light settings) to 61 s (32 atoms, 54 k-points, spin-polarised, light settings) on 16 vCPUs (Intel Xeon), summing to 4.0 min.", "r²SCAN relaxation (16 atoms, 120 k-points, 5 steps): 16 s on 16 vCPUs (Intel Xeon).", "r²SCAN single point with band energies (16 atoms, 160 k-points, bands at 148 k-points): 52 s on 16 vCPUs (Intel Xeon).", "Together these used 89 vCPU-minutes."]}}